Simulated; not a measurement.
{"material": "CuAu(101) on Mo₂C(111) (ζ-Fe₂N structure)", "family": "metal films on conducting carbides and nitrides", "design": {"metal": "CuAu(101)", "substrate": "Mo2C(111)"}, "interface": "CuAu(101) on Mo₂C(111) (ζ-Fe₂N structure)", "metal_structure": "L1₀", "model": "A clean film on a clean face, at 0 K. It is strained to a common cell with at least six of its atoms to a layer, and never to a smaller one or a multiple of that, even where the two lattices match, so it usually meets the face at many different sites. The work of adhesion is the work to part them, or twice the metal's surface energy if that is less. The contact angle follows from it by the Young–Dupré equation.", "method": "r²SCAN+rVV10 with PAW at 450 eV, in the DFT code. The learned potential PET-MAD searched for the face's reconstruction and the film's placing, and DFT relaxed the lowest that it found, with the ceramic's lower half held and the film's outer layers rigid. There is no dipole correction. Each material's crystal and surface energy, and an insulator's band edges, were calculated once beforehand, and aren't among this design's timed runs.", "check_against_measurements": {"summary": "The work of adhesion was compared with published wetting, mostly read at second hand (Samsonov 1980, Xiao 1996, Nicholas 1998, Frage 2002, and others). Nearly all is of liquid drops, whose works were divided by 0.78, the median ratio of the liquids' measured tensions to the calculated surface energies. Only six pairs on these crystals were scored, too few for a verdict. Changes between Ag, Cu, Co and Ni on TiN were 0.89 J/m² off, against 1.68 for predicting none. The one change of substrate was 2.7 J/m² off, against a single doubtful angle for Co on ZrN, so the least change is supported only for a change of metal. On TiN and TiC, Ag, Cu, Co and Sn came out 0.5 to 1.2 J/m² too high. Pairs that reacted in the laboratory or were disputed were left out, though some are allowed here, such as Co on TiC. The angle was not scored, and the height is unchecked. Those six are all on the rock salt structure. Two that were found later, Cu on Mo₂C and Ag on Ti₂SnC, were missed by 0.1 and 0.2 J/m². The second was calculated to wet fully, so its value is just twice silver's surface energy. The other structures are unchecked, as are films of Sb, Bi and compounds.", "properties": {"work of adhesion": {"bar": "missed, with an error in a change of 1.30 J/m² where at most 0.45 was allowed, on 4 independent changes where 8 were needed", "least_change_taken_as_resolved": "1.5 J/m²"}}}, "warnings": ["The film is perfectly ordered, and none of its elements is let gather at a face. Its contact angle is only formal."], "caution": "Some of these results are doubtful; see the notes after them.", "work_of_adhesion_J_per_m2": 2.81, "work_to_part_J_per_m2": 2.98, "work_to_part_before_sides_relax_J_per_m2": 3.9, "work_to_part_by_PET_MAD_J_per_m2": 2.22, "given_back_as_sides_relax_J_per_m2": {"film": 0.7, "ceramic": 0.22}, "contact_angle_degrees": 0, "metal_surface_energy_J_per_m2": 1.41, "ceramic_surface_energy_mean_of_both_faces_J_per_m2": 3.09, "first_layer_above_highest_ceramic_atom_angstrom": 1.4, "first_layer_to_nearest_ceramic_atom": {"Au–Mo": {"least_angstrom": 2.63, "mean_angstrom": 2.81, "film_atoms": 11, "film_atoms_near_the_least": 10, "near_means_within_angstrom": 0.35}, "Au–C": {"least_angstrom": 2.27, "mean_angstrom": 3.02, "film_atoms": 11, "film_atoms_near_the_least": 4, "near_means_within_angstrom": 0.35}, "Cu–Mo": {"least_angstrom": 2.48, "mean_angstrom": 2.67, "film_atoms": 11, "film_atoms_near_the_least": 9, "near_means_within_angstrom": 0.35}, "Cu–C": {"least_angstrom": 2.01, "mean_angstrom": 2.89, "film_atoms": 11, "film_atoms_near_the_least": 4, "near_means_within_angstrom": 0.35}}, "in_the_top_angstrom_of_a_cell_of_the_bare_face": "3 Mo and 2 C", "area_angstrom2": 146.9, "film_principal_strains": [0.0378, -0.0028], "angle_as_laid_between_film_shortest_in_plane_bond_and_face_shortest_repeat_degrees": 43.5, "k_mesh": [2, 2, 1], "crystals": ["Mo₂C is indexed in Pbcn, with a = 4.718 Å, b = 6.040 Å, c = 5.197 Å, as DFT relaxed it. It started from the Materials Project's entry mp-1552, which PET-MAD relaxed first.", "CuAu is indexed in P4/mmm, with a = 2.845 Å, c = 3.533 Å, as DFT relaxed it. It started from the Crystallography Open Database's entry 9004223, which PET-MAD relaxed first."], "structure_relaxed_by_PET_MAD": {"cell_angstrom": [[-10.191, 6.978, 0.0], [-10.868, -6.978, 0.0], [0.0, 0.0, 27.762]], "elements": ["Mo", "Mo", "Mo", "Mo", "Mo", "Mo", "Mo", "Mo", "Mo", "C", "C", "C", "C", "C", "C", "Mo", "Mo", "Mo", "Mo", "Mo", "Mo", "C", "C", "C", "C", "C", "C", "Mo", "Mo", "Mo", "Mo", "Mo", "Mo", "Mo", "Mo", "Mo", "Mo", "Mo", "Mo", "Mo", "Mo", "Mo", "Mo", "Mo", "Mo", "C", "C", "C", "C", "C", "C", "Mo", "Mo", "Mo", "Mo", "Mo", "Mo", "C", "C", "C", "C", "C", "C", "Mo", "Mo", "Mo", "Mo", "Mo", "Mo", "Mo", "Mo", "Mo", "Mo", "Mo", "Mo", "Mo", "Mo", "Mo", "Mo", "Mo", "Mo", "C", "C", "C", "C", "C", "C", "Mo", "Mo", "Mo", "Mo", "Mo", "Mo", "C", "C", "C", "C", "C", "C", "Mo", "Mo", "Mo", "Mo", "Mo", "Mo", "Mo", "Mo", "Mo", "Cu", "Cu", "Cu", "Cu", "Cu", "Cu", "Cu", "Cu", "Cu", "Cu", "Cu", "Au", "Au", "Au", "Au", "Au", "Au", "Au", "Au", "Au", "Au", "Au", "Cu", "Cu", "Cu", "Cu", "Cu", "Cu", "Cu", "Cu", "Cu", "Cu", "Cu", "Au", "Au", "Au", "Au", "Au", "Au", "Au", "Au", "Au", "Au", "Au", "Cu", "Cu", "Cu", "Cu", "Cu", "Cu", "Cu", "Cu", "Cu", "Cu", "Cu", "Au", "Au", "Au", "Au", "Au", "Au", "Au", "Au", "Au", "Au", "Au", "Cu", "Cu", "Cu", "Cu", "Cu", "Cu", "Cu", "Cu", "Cu", "Cu", "Cu", "Au", "Au", "Au", "Au", "Au", "Au", "Au", "Au", "Au", "Au", "Au"], "positions_angstrom": [[-11.291, 0.836, 5.5], [-4.272, 0.836, 5.5], [-18.311, 0.836, 5.5], [-8.486, 0.463, 6.064], [-1.466, 0.463, 6.064], [-15.506, 0.463, 6.064], [-6.262, -1.49, 6.278], [-9.433, 5.487, 6.278], [-13.281, -1.49, 6.278], [-9.851, 2.102, 6.064], [-13.7, -4.876, 6.064], [-16.871, 2.102, 6.064], [-11.465, 5.328, 6.086], [-15.313, -1.649, 6.086], [-8.293, -1.649, 6.086], [-3.3, -1.716, 6.608], [-17.339, -1.716, 6.608], [-10.319, -1.716, 6.608], [-11.352, 3.382, 6.91], [-15.2, -3.595, 6.91], [-8.18, -3.595, 6.91], [-13.432, 3.217, 6.891], [-6.412, 3.217, 6.891], [-10.26, -3.76, 6.891], [-4.776, -0.235, 7.039], [-18.816, -0.235, 7.039], [-11.796, -0.235, 7.039], [-8.456, 3.144, 7.264], [-12.304, -3.834, 7.264], [-15.476, 3.144, 7.264], [-13.312, 1.204, 7.472], [-6.292, 1.204, 7.472], [-10.14, -5.774, 7.472], [-10.313, 0.91, 8.03], [-3.293, 0.91, 8.03], [-17.332, 0.91, 8.03], [-11.351, 6.031, 8.271], [-15.2, -0.946, 8.271], [-8.18, -0.946, 8.271], [-5.282, -1.238, 8.809], [-8.453, 5.739, 8.809], [-12.301, -1.238, 8.809], [-13.262, 3.809, 9.06], [-6.242, 3.809, 9.06], [-10.09, -3.168, 9.06], [-13.754, 0.193, 9.286], [-6.734, 0.193, 9.286], [-10.583, -6.784, 9.286], [-5.149, -3.296, 9.286], [-8.32, 3.682, 9.286], [-12.168, -3.296, 9.286], [-10.398, 3.549, 9.51], [-14.247, -3.429, 9.51], [-7.227, -3.429, 9.51], [-8.148, 1.658, 9.854], [-12.0, -5.318, 9.89], [-15.174, 1.664, 9.881], [-10.233, 1.505, 10.043], [-3.208, 1.519, 10.084], [-17.262, 1.522, 10.078], [-11.834, 4.977, 10.074], [-15.698, -2.003, 10.07], [-8.663, -1.992, 10.074], [-12.313, 1.373, 10.285], [-5.289, 1.371, 10.272], [-9.148, -5.613, 10.324], [-3.073, -0.537, 10.552], [-17.124, -0.528, 10.554], [-10.105, -0.549, 10.559], [-10.386, 6.136, 11.055], [-14.256, -0.838, 11.04], [-7.231, -0.831, 11.085], [-5.044, -2.678, 11.316], [-8.227, 4.331, 11.298], [-12.059, -2.689, 11.303], [-12.217, 3.945, 11.876], [-16.096, -3.039, 11.892], [-9.087, -3.024, 11.875], [-10.028, 2.035, 12.037], [-3.076, 2.01, 12.134], [-17.101, 2.013, 12.122], [-3.53, -1.574, 12.292], [-17.571, -1.544, 12.31], [-10.544, -1.589, 12.349], [-12.108, 1.923, 12.391], [-5.139, 1.898, 12.337], [-8.989, -5.061, 12.406], [-14.179, 1.815, 12.55], [-7.202, 1.781, 12.556], [-11.072, -5.193, 12.61], [-5.053, -0.121, 12.761], [-19.093, -0.136, 12.783], [-12.091, -0.17, 12.665], [-10.261, 6.742, 13.168], [-14.098, -0.186, 13.138], [-7.071, -0.196, 13.249], [-8.684, 3.191, 13.081], [-12.587, -3.778, 13.095], [-15.697, 3.175, 13.124], [-2.122, -0.359, 13.234], [-16.13, -0.328, 13.218], [-9.122, -0.325, 13.232], [-10.091, 4.672, 13.48], [-13.992, -2.254, 13.435], [-6.933, -2.291, 13.443], [-4.083, -2.565, 13.951], [-7.164, 4.255, 13.876], [-11.166, -2.666, 13.945], [-30.472, 0.668, 15.674], [-27.815, 0.025, 15.232], [-16.122, -1.94, 15.6], [-25.026, -0.237, 15.382], [-23.598, 4.37, 15.864], [-22.949, -1.822, 15.438], [-20.895, 2.695, 15.854], [-19.313, -1.806, 15.823], [-29.808, -4.418, 14.28], [-26.9, -4.822, 14.803], [-22.152, -5.309, 14.289], [-29.936, -2.106, 15.57], [-26.97, -2.375, 15.964], [-25.946, 2.604, 14.755], [-24.085, -4.26, 15.667], [-23.304, 1.766, 15.193], [-21.173, -3.678, 15.903], [-20.921, 0.15, 15.445], [-18.36, -4.544, 15.85], [-17.777, 0.29, 15.379], [-14.437, 0.027, 15.599], [-32.686, -0.6, 15.626], [-31.262, -1.506, 17.803], [-28.467, -2.231, 17.967], [-27.076, 2.237, 17.882], [-25.458, -2.897, 17.907], [-24.402, 1.673, 17.624], [-22.832, -3.41, 17.873], [-21.586, 1.008, 17.804], [-19.799, -4.116, 17.982], [-18.8, 0.306, 17.791], [-15.964, -0.291, 17.73], [-23.892, -7.917, 17.838], [-29.11, 0.326, 17.819], [-26.334, -0.232, 17.727], [-15.016, -2.8, 17.865], [-23.597, -0.828, 17.769], [-22.325, 3.529, 17.889], [-20.803, -1.507, 17.883], [-30.31, -4.062, 17.87], [-17.795, -2.188, 17.823], [-27.589, -4.76, 17.583], [-24.785, -5.446, 17.949], [-21.857, -5.886, 17.842], [-20.362, -5.906, 20.046], [-27.712, 0.438, 20.046], [-16.348, -2.1, 20.046], [-24.871, -0.197, 20.046], [-23.698, 4.244, 20.046], [-22.03, -0.831, 20.046], [-31.726, -3.368, 20.046], [-19.189, -1.465, 20.046], [-28.885, -4.003, 20.046], [-26.044, -4.637, 20.046], [-23.203, -5.271, 20.046], [-29.719, -1.465, 20.046], [-26.878, -2.1, 20.046], [-25.705, 2.341, 20.046], [-24.037, -2.734, 20.046], [-22.864, 1.706, 20.046], [-21.196, -3.368, 20.046], [-20.023, 1.072, 20.046], [-18.355, -4.003, 20.046], [-17.182, 0.438, 20.046], [-25.209, -7.174, 20.046], [-32.56, -0.831, 20.046], [-31.014, -0.675, 22.262], [-28.173, -1.309, 22.262], [-16.81, -3.847, 22.262], [-25.332, -1.944, 22.262], [-24.16, 2.497, 22.262], [-22.491, -2.578, 22.262], [-21.319, 1.862, 22.262], [-19.65, -3.212, 22.262], [-18.478, 1.228, 22.262], [-26.505, -6.384, 22.262], [-23.664, -7.018, 22.262], [-29.008, 1.228, 22.262], [-26.166, 0.594, 22.262], [-14.803, -1.944, 22.262], [-23.326, -0.041, 22.262], [-33.021, -2.578, 22.262], [-20.485, -0.675, 22.262], [-30.18, -3.212, 22.262], [-17.644, -1.309, 22.262], [-27.339, -3.847, 22.262], [-24.498, -4.481, 22.262], [-21.657, -5.115, 22.262]]}, "structure_relaxed_by_DFT": {"cell_angstrom": [[-10.191, 6.978, 0.0], [-10.868, -6.978, 0.0], [0.0, 0.0, 27.762]], "elements": ["Mo", "Mo", "Mo", "Mo", "Mo", "Mo", "Mo", "Mo", "Mo", "C", "C", "C", "C", "C", "C", "Mo", "Mo", "Mo", "Mo", "Mo", "Mo", "C", "C", "C", "C", "C", "C", "Mo", "Mo", "Mo", "Mo", "Mo", "Mo", "Mo", "Mo", "Mo", "Mo", "Mo", "Mo", "Mo", "Mo", "Mo", "Mo", "Mo", "Mo", "C", "C", "C", "C", "C", "C", "Mo", "Mo", "Mo", "Mo", "Mo", "Mo", "C", "C", "C", "C", "C", "C", "Mo", "Mo", "Mo", "Mo", "Mo", "Mo", "Mo", "Mo", "Mo", "Mo", "Mo", "Mo", "Mo", "Mo", "Mo", "Mo", "Mo", "Mo", "C", "C", "C", "C", "C", "C", "Mo", "Mo", "Mo", "Mo", "Mo", "Mo", "C", "C", "C", "C", "C", "C", "Mo", "Mo", "Mo", "Mo", "Mo", "Mo", "Mo", "Mo", "Mo", "Cu", "Cu", "Cu", "Cu", "Cu", "Cu", "Cu", "Cu", "Cu", "Cu", "Cu", "Au", "Au", "Au", "Au", "Au", "Au", "Au", "Au", "Au", "Au", "Au", "Cu", "Cu", "Cu", "Cu", "Cu", "Cu", "Cu", "Cu", "Cu", "Cu", "Cu", "Au", "Au", "Au", "Au", "Au", "Au", "Au", "Au", "Au", "Au", "Au", "Cu", "Cu", "Cu", "Cu", "Cu", "Cu", "Cu", "Cu", "Cu", "Cu", "Cu", "Au", "Au", "Au", "Au", "Au", "Au", "Au", "Au", "Au", "Au", "Au", "Cu", "Cu", "Cu", "Cu", "Cu", "Cu", "Cu", "Cu", "Cu", "Cu", "Cu", "Au", "Au", "Au", "Au", "Au", "Au", "Au", "Au", "Au", "Au", "Au"], "positions_angstrom": [[-11.291, 0.836, 5.5], [-4.272, 0.836, 5.5], [-18.311, 0.836, 5.5], [-8.486, 0.463, 6.064], [-1.466, 0.463, 6.064], [-15.506, 0.463, 6.064], [-6.262, -1.49, 6.278], [-9.433, 5.487, 6.278], [-13.281, -1.49, 6.278], [-9.851, 2.102, 6.064], [-13.7, -4.876, 6.064], [-16.871, 2.102, 6.064], [-11.465, 5.328, 6.086], [-15.313, -1.649, 6.086], [-8.293, -1.649, 6.086], [-3.3, -1.716, 6.608], [-17.339, -1.716, 6.608], [-10.319, -1.716, 6.608], [-11.352, 3.382, 6.91], [-15.2, -3.595, 6.91], [-8.18, -3.595, 6.91], [-13.432, 3.217, 6.891], [-6.412, 3.217, 6.891], [-10.26, -3.76, 6.891], [-4.776, -0.235, 7.039], [-18.816, -0.235, 7.039], [-11.796, -0.235, 7.039], [-8.456, 3.144, 7.264], [-12.304, -3.834, 7.264], [-15.476, 3.144, 7.264], [-13.312, 1.204, 7.472], [-6.292, 1.204, 7.472], [-10.14, -5.774, 7.472], [-10.313, 0.91, 8.03], [-3.293, 0.91, 8.03], [-17.332, 0.91, 8.03], [-11.351, 6.031, 8.271], [-15.2, -0.946, 8.271], [-8.18, -0.946, 8.271], [-5.282, -1.238, 8.809], [-8.453, 5.739, 8.809], [-12.301, -1.238, 8.809], [-13.262, 3.809, 9.06], [-6.242, 3.809, 9.06], [-10.09, -3.168, 9.06], [-13.754, 0.193, 9.286], [-6.734, 0.193, 9.286], [-10.583, -6.784, 9.286], [-5.149, -3.296, 9.286], [-8.32, 3.682, 9.286], [-12.168, -3.296, 9.286], [-10.398, 3.549, 9.51], [-14.247, -3.429, 9.51], [-7.227, -3.429, 9.51], [-8.142, 1.659, 9.863], [-11.992, -5.316, 9.892], [-15.163, 1.664, 9.882], [-10.227, 1.511, 10.061], [-3.201, 1.527, 10.085], [-17.257, 1.529, 10.074], [-11.839, 4.968, 10.085], [-15.698, -2.007, 10.07], [-8.672, -2.004, 10.086], [-12.318, 1.392, 10.31], [-5.299, 1.386, 10.284], [-9.157, -5.596, 10.331], [-3.083, -0.543, 10.54], [-17.132, -0.533, 10.537], [-10.119, -0.557, 10.563], [-10.38, 6.138, 11.049], [-14.239, -0.838, 11.03], [-7.211, -0.843, 11.066], [-5.036, -2.652, 11.288], [-8.222, 4.35, 11.287], [-12.047, -2.656, 11.288], [-12.246, 3.977, 11.868], [-16.11, -3.012, 11.85], [-9.104, -3.009, 11.87], [-10.027, 2.067, 12.063], [-3.08, 2.032, 12.131], [-17.1, 2.044, 12.112], [-3.554, -1.548, 12.288], [-17.593, -1.539, 12.294], [-10.558, -1.585, 12.379], [-12.113, 1.934, 12.405], [-5.147, 1.935, 12.358], [-8.996, -5.054, 12.407], [-14.192, 1.839, 12.529], [-7.209, 1.818, 12.51], [-11.074, -5.164, 12.583], [-5.069, -0.082, 12.779], [-19.11, -0.116, 12.8], [-12.116, -0.155, 12.699], [-10.29, 6.759, 13.149], [-14.134, -0.176, 13.136], [-7.11, -0.179, 13.192], [-8.665, 3.248, 13.088], [-12.59, -3.732, 13.072], [-15.699, 3.22, 13.11], [-2.168, -0.306, 13.242], [-16.166, -0.286, 13.191], [-9.152, -0.283, 13.241], [-10.094, 4.677, 13.497], [-14.037, -2.268, 13.445], [-6.955, -2.293, 13.425], [-4.118, -2.527, 13.94], [-7.154, 4.321, 13.9], [-11.196, -2.646, 13.979], [-30.511, 0.636, 15.64], [-27.887, -0.004, 15.183], [-16.043, -1.95, 15.526], [-25.006, -0.163, 15.371], [-23.647, 4.476, 15.84], [-23.022, -1.93, 15.388], [-20.808, 2.528, 15.702], [-19.374, -1.712, 15.754], [-29.67, -4.472, 14.295], [-26.95, -4.804, 14.789], [-22.134, -5.287, 14.282], [-29.947, -2.153, 15.537], [-27.018, -2.383, 15.95], [-25.978, 2.543, 14.778], [-24.122, -4.316, 15.553], [-23.316, 1.904, 15.165], [-21.148, -3.673, 15.877], [-21.22, 0.012, 15.41], [-18.407, -4.576, 15.764], [-17.719, 0.236, 15.422], [-14.455, 0.084, 15.497], [-32.758, -0.539, 15.606], [-31.297, -1.533, 17.728], [-28.507, -2.283, 17.923], [-27.085, 2.203, 17.786], [-25.439, -2.923, 17.816], [-24.429, 1.643, 17.58], [-22.886, -3.436, 17.773], [-21.578, 0.979, 17.763], [-19.803, -4.205, 17.927], [-18.82, 0.27, 17.762], [-15.97, -0.32, 17.668], [-23.901, -7.961, 17.805], [-29.112, 0.278, 17.736], [-26.342, -0.272, 17.678], [-15.032, -2.82, 17.81], [-23.605, -0.833, 17.693], [-22.313, 3.484, 17.743], [-20.82, -1.54, 17.823], [-30.345, -4.088, 17.778], [-17.811, -2.23, 17.694], [-27.606, -4.783, 17.536], [-24.796, -5.463, 17.862], [-21.876, -5.884, 17.785], [-20.37, -5.863, 19.942], [-27.72, 0.481, 19.942], [-16.356, -2.057, 19.942], [-24.879, -0.154, 19.942], [-23.706, 4.286, 19.942], [-22.038, -0.788, 19.942], [-31.733, -3.325, 19.942], [-19.197, -1.422, 19.942], [-28.892, -3.96, 19.942], [-26.051, -4.594, 19.942], [-23.21, -5.228, 19.942], [-29.726, -1.422, 19.942], [-26.886, -2.057, 19.942], [-25.713, 2.384, 19.942], [-24.045, -2.691, 19.942], [-22.872, 1.749, 19.942], [-21.204, -3.325, 19.942], [-20.031, 1.115, 19.942], [-18.363, -3.96, 19.942], [-17.19, 0.481, 19.942], [-25.217, -7.131, 19.942], [-32.567, -0.788, 19.942], [-31.022, -0.632, 22.158], [-28.181, -1.266, 22.158], [-16.817, -3.804, 22.158], [-25.34, -1.901, 22.158], [-24.168, 2.54, 22.158], [-22.499, -2.535, 22.158], [-21.327, 1.905, 22.158], [-19.658, -3.169, 22.158], [-18.486, 1.271, 22.158], [-26.513, -6.341, 22.158], [-23.672, -6.975, 22.158], [-29.015, 1.271, 22.158], [-26.174, 0.637, 22.158], [-14.81, -1.901, 22.158], [-23.333, 0.002, 22.158], [-33.029, -2.535, 22.158], [-20.492, -0.632, 22.158], [-30.188, -3.169, 22.158], [-17.652, -1.266, 22.158], [-27.347, -3.804, 22.158], [-24.506, -4.438, 22.158], [-21.665, -5.072, 22.158]]}, "work_of_adhesion_is_capped": "The calculated work to part is larger than the metal's own work of cohesion, so the work of adhesion is the latter. The work to part is the interface's, and a margin of under about 0.1 J/m² doesn't settle which would break first.", "notes_on_the_results": {"warnings": ["The first layer's atoms have moved sideways against one another by 0.7 Å in rms, so that layer has turned or rearranged under the rest of the film, and the results are for that structure. In PET-MAD this placing takes 2.22 J/m² to part, against a median of 2.15 for all 16.", "The first layer has been pulled out of shape. For 2 of its 11 Cu, the nearest atom of the film's other layers is 3.56 to 3.57 Å away, against 2.69 Å as it was laid. Parting the film just behind that layer wasn't calculated.", "In every placing that PET-MAD tried, some atom left its layer, so this interface is not abrupt."]}, "run_times": ["search of a film's placings with PET-MAD (196 atoms): 269 s on 16 vCPUs (AMD EPYC).", "r²SCAN+rVV10 relaxation of a slab, 6 runs (88 to 196 atoms): 127 to 1,746 s each on 16 vCPUs (AMD EPYC)."]}